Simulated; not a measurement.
{"formula": "ScAl3N4", "space_group": "Cm", "property": "pair of antisites", "of": {"defect": "Al and Sc on each other's sites", "charge": 0}, "method": {"name": "r²SCAN supercell, relaxed in a fixed cell", "program": "dft", "known_error": "It wasn't checked against measurement; in seven tests a larger cell changed it by up to 0.34 eV, and may change it by more where the two atoms aren't neighbours or leave their sites."}, "notes": ["Two nearby atoms of unlike elements, from among Al and Sc, were exchanged in a supercell of 96 atoms that repeats every 11.1 Å, and all atoms were relaxed in the fixed cell.", "Only the neutral defect was calculated, though in a crystal with a gap a charged one may cost less.", "An element's sites are numbered in the order in which the structure lists them.", "The remaining notes are on the crystal's structure and ground state.", "The gap in r²SCAN is typically 20 to 30% too narrow, by our tests."], "caution": "Some of these results are doubtful; see the notes after them.", "structure": {"cell": {"a": 11.564, "b": 3.205, "c": 5.596, "beta": 118.94}, "sites": [["Sc", "2a", 0, 0, 0], ["Al", "2a", 0.2402, 0, 0.8994], ["Al", "2a", 0.4946, 0, 0.4882], ["Al", "2a", 0.7479, 0, 0.4151], ["N", "2a", 0.052, 0, 0.6956], ["N", "2a", 0.3007, 0, 0.2941], ["N", "2a", 0.5628, 0, 0.2479], ["N", "2a", 0.7946, 0, 0.7943]], "relaxed_in": "r²SCAN", "starting_structure": "an ordered model of a disordered alloy, made by putting other elements into a structure from the Materials Project or the Crystallography Open Database and relaxing it with the learned potential PET-OMat"}, "values": {"energy_to_exchange_two_nearby_atoms_eV": -0.67}, "ground_state": {"method": "r²SCAN", "program": "dft", "energy_above_hull_meV_per_atom": 157, "magnetic_order": "none"}, "notes_on_the_results": {"notes": ["The cheapest pair is Al3–Sc (3.16 Å), whose exchange takes −0.67 eV. Since that is below zero, the crystal is lower with some atoms exchanged than in this order.", "The mean distance to the atoms that were nearest to each site goes from 1.92 to 2.08 Å with Sc on Al3's site (4 N) and from 2.04 to 1.89 Å with Al on Sc's site (4 N).", "The crystal's gap in r²SCAN is 4.26 eV, and the swap leaves no level deep in it, and no free electrons or holes.", "A learned potential (PET-OMat) gave DFT its first guesses, and found no other low minimum by pushing the atoms around this pair, leaving aside any in which it goes back. Also relaxed: Al1–Sc (3.09 Å), 0.02 eV higher; Al1–Sc (3.21 Å), 0.02 eV higher; Al3–Sc (3.12 Å), 0.04 eV higher; Al2–Sc (3.26 Å), 0.08 eV higher; Al2–Sc (3.19 Å), 0.12 eV higher."]}, "run_times": {"this_property": ["The learned potential PET-OMat, relaxations of a supercell with an antisite pair (96 atoms, 6 defect positions): 43 s on 16 vCPUs (Intel Xeon).", "r²SCAN relaxation in a fixed cell, 7 runs (96 atoms, 6 k-points, 4 steps): 17 to 43 s each on 16 vCPUs, summing to 3.0 min.", "r²SCAN single point, 18 runs (96 atoms): from 27 s (6 k-points, spin-polarised) to 60 s (16 k-points) on 16 vCPUs, summing to 10 min.", "r²SCAN single point, 2 runs (8 atoms): 4 s (72 k-points) and 9 s (192 k-points) on 4 vCPUs.", "Together these used 3.7 vCPU-hours.", "Its runs, timed or not, include those on the perfect crystal."]}}